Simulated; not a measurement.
{"material": "amorphous Al₀.₈Er₀.₂O₁.₅ on SiGe₃", "family": "amorphous insulators on silicon, germanium and other cubic channels", "design": {"channel": "SiGe3", "host": "Al", "guest": "Er", "share": 0.2, "nitrogen": 0}, "what": "one periodic stack of amorphous Al₀.₈Er₀.₂O₁.₅ and SiGe₃(001), with two interfaces", "formula": "Al45Er11Ge64O100Si24", "method": "A stack is periodic, with two abrupt interfaces on SiGe₃(001), and has no native oxide, interlayer, hydrogen or fixed charge. The insulator has just enough extra anions to take the electrons of the faces' cut bonds. The channel is an unstrained, ordered cell of eight atoms, and not a random alloy. The insulator was melted and quenched between the faces by the learned potential PET-MAD, with every mass set to 25 u, under restraints that keep the channel whole, its back bonds free of anions, the anions apart and the film unpolarised. Then r²SCAN relaxed it for up to about eight steps at one k-point, with the channel's inner planes held, and lined up the two sides by the potentials at their atoms. The insulator's edges are medians over 6 cells of the glass alone, which PET-MAD quenched and r²SCAN relaxed. They are from PBE0 with 1/ε∞ of exact exchange, in one snapshot of PET-MAD's zero-point and 300 K vibrations. The channel's edges are HSE06's at r²SCAN's lattice, with the valence edge raised as spin–orbit coupling raises r²SCAN's. The code is our DFT code, but for the channel's lattice and spin–orbit shift and the glass's ε∞, which are VASP's.", "check_against_measurements": {"summary": "This method failed its check, against internal photoemission from one group on 12 channels and photoemission from seven groups on silicon. Between channels, a change in the insulator's conduction edge over the channel's valence edge was 0.68 eV off (root mean square), where 0.5 was allowed and predicting no change gives 0.70. A change of insulator was 0.69 eV off for electrons, against 0.64, and 0.87 for holes, against 0.92. Without silica, both were about twice as far off as predicting no change. Against internal photoemission, the conduction edges of insulators other than silica lay 0.5 eV too low on silicon, on average, and 0.5 eV too high on germanium. Barriers for holes were 0.7 eV too high on average, and Al₂O₃'s and HfO₂'s on silicon 0.9 to 2.3 eV too high. Nine of the alloy channels weren't compared, SiGe among them. The channel's gap, which the barrier for electrons subtracts, is unchecked, as are the density, the permittivity and the bonds.", "properties": {}}, "known_limit": "Where our DFT code holds a lanthanide's 4f shell in the core, it uses pslibrary's PAW files with an added f projector. That projector was set by agreement with VASP, so a repeat in VASP isn't wholly independent.", "caveats": ["The potential feels no long-range field, and it sets where the ions near the interface end up, and so the interface's dipole. Melting eight pairs again in r²SCAN moved their mean barriers by up to 0.7 eV, and the standard errors leave that out.", "A stack has a gap if r²SCAN gives it over 0.3 eV at its one k-point. The others are averaged in, and the mean is unsound if they are the majority.", "The learned potential treated Er as Y. DFT has Er with its 4f shell in the core, so the edges leave out any 4f levels.", "By our own rule, a cell is partly crystallised if its cations' strongest Bragg peak is over half a perfect crystal's. Glassy ones have 0.15 to 0.4 of it, and some lie between.", "The hybrid's gaps of these glasses can miss those of real films by about 2 eV either way. Silica's is 9.9 eV against a measured 8.9 (Afanas'ev and Stesmans, 2000)."], "this_stack": {"electron_barrier_ev": 2.334, "hole_barrier_ev": 3.682, "r2scan_gap_at_one_k_point_ev": 1.199}, "mean_of_all_stacks": {"electron_barrier_ev": 2.297, "hole_barrier_ev": 3.719, "percent_with_a_gap": 90.0}, "partly_crystallised": false, "strongest_bragg_peak_of_the_cations": 0.215, "mean_atom_of_the_channel_faces": {"bonds_to_insulator_anions": 2.0, "bonds_to_insulator_cations": 0.0, "bonds_along_the_face": 0.0, "share_with_under_four_bonds": 0.0}, "largest_force_left_ev_angstrom": 0.393, "quench_ps": 13.8, "structure_from_learned_potential": {"lattice_angstrom": [[11.229, 0.0, 0.0], [0.0, 11.229, 0.0], [0.0, 0.0, 31.401]], "sites_fractional": [["Ge", 0.9811, 0.9884, 0.4475], ["Ge", 0.2594, 0.2738, 0.4385], ["Ge", 0.0096, 0.5208, 0.4505], ["Ge", 0.2235, 0.7316, 0.448], ["Ge", 0.5329, 0.0139, 0.4451], ["Ge", 0.7205, 0.2421, 0.4443], ["Ge", 0.4662, 0.4802, 0.4497], ["Ge", 0.7661, 0.7757, 0.44], ["Ge", 0.3763, 0.12, 0.4039], ["Ge", 0.3668, 0.6255, 0.4026], ["Ge", 0.8726, 0.1329, 0.4029], ["Ge", 0.877, 0.626, 0.4015], ["Si", 0.1241, 0.3937, 0.3999], ["Si", 0.1235, 0.8784, 0.4035], ["Si", 0.6143, 0.3844, 0.4022], ["Si", 0.6368, 0.8898, 0.3955], ["Si", 0.2498, 0.9981, 0.3596], ["Si", 0.2501, 0.5043, 0.3561], ["Si", 0.7581, 0.0091, 0.355], ["Si", 0.7481, 0.5004, 0.3594], ["Ge", 0.0042, 0.257, 0.3591], ["Ge", 0.0031, 0.7525, 0.3579], ["Ge", 0.4985, 0.2499, 0.3584], ["Ge", 0.5024, 0.7532, 0.3593], ["Ge", 0.1264, 0.1236, 0.3129], ["Ge", 0.3736, 0.3764, 0.3129], ["Ge", 0.1264, 0.6236, 0.3129], ["Ge", 0.3736, 0.8764, 0.3129], ["Ge", 0.6264, 0.1236, 0.3129], ["Ge", 0.8736, 0.3764, 0.3129], ["Ge", 0.6264, 0.6236, 0.3129], ["Ge", 0.8736, 0.8764, 0.3129], ["Ge", 0.0014, 0.9986, 0.2672], ["Ge", 0.2486, 0.2514, 0.2672], ["Ge", 0.0014, 0.4986, 0.2672], ["Ge", 0.2486, 0.7514, 0.2672], ["Ge", 0.5014, 0.9986, 0.2672], ["Ge", 0.7486, 0.2514, 0.2672], ["Ge", 0.5014, 0.4986, 0.2672], ["Ge", 0.7486, 0.7514, 0.2672], ["Ge", 0.3736, 0.1236, 0.2225], ["Ge", 0.3736, 0.6236, 0.2225], ["Ge", 0.8736, 0.1236, 0.2225], ["Ge", 0.8736, 0.6236, 0.2225], ["Si", 0.1264, 0.3764, 0.2225], ["Si", 0.1264, 0.8764, 0.2225], ["Si", 0.6264, 0.3764, 0.2225], ["Si", 0.6264, 0.8764, 0.2225], ["Si", 0.2486, 0.9986, 0.1788], ["Si", 0.2486, 0.4986, 0.1788], ["Si", 0.7486, 0.9986, 0.1788], ["Si", 0.7486, 0.4986, 0.1788], ["Ge", 0.0014, 0.2514, 0.1788], ["Ge", 0.0014, 0.7514, 0.1788], ["Ge", 0.5014, 0.2514, 0.1788], ["Ge", 0.5014, 0.7514, 0.1788], ["Ge", 0.1264, 0.1236, 0.1341], ["Ge", 0.3736, 0.3764, 0.1341], ["Ge", 0.1264, 0.6236, 0.1341], ["Ge", 0.3736, 0.8764, 0.1341], ["Ge", 0.6264, 0.1236, 0.1341], ["Ge", 0.8736, 0.3764, 0.1341], ["Ge", 0.6264, 0.6236, 0.1341], ["Ge", 0.8736, 0.8764, 0.1341], ["Ge", 0.9978, 0.0031, 0.0873], ["Ge", 0.2607, 0.2385, 0.0881], ["Ge", 0.0092, 0.4911, 0.089], ["Ge", 0.2574, 0.7458, 0.0868], ["Ge", 0.5059, 0.9934, 0.085], ["Ge", 0.7534, 0.249, 0.0855], ["Ge", 0.5031, 0.4996, 0.0884], ["Ge", 0.7513, 0.7487, 0.0885], ["Ge", 0.3796, 0.1113, 0.0375], ["Ge", 0.3889, 0.623, 0.039], ["Ge", 0.8787, 0.1288, 0.0356], ["Ge", 0.8767, 0.6123, 0.0481], ["Si", 0.1472, 0.3748, 0.0468], ["Si", 0.1259, 0.8719, 0.048], ["Si", 0.6298, 0.3805, 0.0444], ["Si", 0.6394, 0.8743, 0.0402], ["Si", 0.2213, 0.9982, 0.9999], ["Si", 0.2813, 0.4744, 0.001], ["Si", 0.781, 0.9712, 0.9942], ["Si", 0.755, 0.5012, 0.0015], ["Ge", 0.0525, 0.2429, 0.9949], ["Ge", 0.9876, 0.7533, 0.0061], ["Ge", 0.4937, 0.2714, 0.9985], ["Ge", 0.5511, 0.72, 0.9928], ["Al", 0.7516, 0.6555, 0.5692], ["O", 0.2497, 0.4624, 0.7459], ["Er", 0.5242, 0.4371, 0.5628], ["O", 0.7261, 0.6492, 0.6249], ["O", 0.1052, 0.2457, 0.8555], ["Al", 0.1265, 0.924, 0.9156], ["O", 0.8301, 0.4187, 0.9692], ["O", 0.2654, 0.8351, 0.6772], ["Al", 0.8093, 0.4517, 0.8], ["Al", 0.3213, 0.1036, 0.7247], ["O", 0.3048, 0.1993, 0.6248], ["Al", 0.1297, 0.4503, 0.9233], ["O", 0.0414, 0.5245, 0.7282], ["Al", 0.8394, 0.4215, 0.9137], ["Al", 0.921, 0.3411, 0.6134], ["O", 0.6059, 0.2228, 0.6835], ["O", 0.8758, 0.8742, 0.4693], ["O", 0.7554, 0.2985, 0.495], ["Al", 0.1648, 0.5987, 0.7574], ["O", 0.0135, 0.459, 0.5855], ["O", 0.5994, 0.0202, 0.5898], ["O", 0.8365, 0.2813, 0.8857], ["O", 0.9396, 0.4637, 0.4955], ["O", 0.8253, 0.3145, 0.5715], ["O", 0.3073, 0.7823, 0.4919], ["Al", 0.9411, 0.0446, 0.6204], ["Al", 0.1567, 0.7811, 0.8338], ["O", 0.1065, 0.0308, 0.6183], ["O", 0.5648, 0.2561, 0.5669], ["Al", 0.178, 0.8748, 0.7221], ["O", 0.7959, 0.774, 0.9052], ["O", 0.6373, 0.121, 0.4689], ["O", 0.133, 0.7862, 0.8881], ["O", 0.9298, 0.2036, 0.7288], ["Er", 0.4938, 0.1549, 0.6236], ["O", 0.5464, 0.7425, 0.9376], ["O", 0.642, 0.6787, 0.857], ["O", 0.8259, 0.6469, 0.7066], ["Al", 0.7958, 0.2446, 0.7545], ["O", 0.3116, 0.8149, 0.8213], ["Al", 0.8201, 0.4129, 0.5267], ["O", 0.4946, 0.6456, 0.6955], ["O", 0.6478, 0.4615, 0.8089], ["O", 0.2737, 0.0958, 0.8149], ["O", 0.4696, 0.6021, 0.6044], ["O", 0.4273, 0.5721, 0.8249], ["O", 0.1764, 0.647, 0.5989], ["Al", 0.9393, 0.0456, 0.7168], ["Al", 0.4014, 0.7026, 0.7969], ["Al", 0.5558, 0.3695, 0.6837], ["O", 0.1182, 0.2975, 0.9412], ["Er", 0.4556, 0.8467, 0.7035], ["O", 0.678, 0.1469, 0.7607], ["Al", 0.8009, 0.7057, 0.8415], ["O", 0.1157, 0.6295, 0.4695], ["Al", 0.3437, 0.3328, 0.7551], ["O", 0.7929, 0.4073, 0.7428], ["Al", 0.3141, 0.3577, 0.6372], ["Al", 0.43, 0.1781, 0.8194], ["Er", 0.669, 0.9585, 0.7918], ["O", 0.3164, 0.6698, 0.7491], ["Al", 0.72, 0.2016, 0.8557], ["O", 0.1981, 0.4782, 0.8717], ["O", 0.6003, 0.9575, 0.7265], ["O", 0.4865, 0.0195, 0.8153], ["O", 0.9651, 0.9215, 0.9066], ["Al", 0.485, 0.2871, 0.9013], ["O", 0.1348, 0.6336, 0.8118], ["O", 0.8634, 0.0086, 0.6695], ["O", 0.4118, 0.8448, 0.5665], ["O", 0.8654, 0.9677, 0.7576], ["O", 0.9409, 0.8751, 0.6122], ["Al", 0.1257, 0.0871, 0.8356], ["O", 0.3693, 0.3621, 0.4653], ["Er", 0.0668, 0.3413, 0.7045], ["Al", 0.3459, 0.4492, 0.8499], ["O", 0.5106, 0.9219, 0.4875], ["Al", 0.9673, 0.7559, 0.9063], ["O", 0.1546, 0.2288, 0.4752], ["O", 0.1661, 0.0549, 0.8899], ["O", 0.562, 0.2249, 0.8553], ["O", 0.4301, 0.062, 0.6868], ["O", 0.1377, 0.1102, 0.9856], ["O", 0.4361, 0.1818, 0.757], ["O", 0.7448, 0.0003, 0.9461], ["Al", 0.1491, 0.3837, 0.5789], ["O", 0.6522, 0.7776, 0.559], ["O", 0.9875, 0.4739, 0.9022], ["O", 0.205, 0.5261, 0.9621], ["O", 0.1521, 0.344, 0.6379], ["O", 0.1412, 0.8546, 0.5546], ["O", 0.088, 0.9975, 0.7138], ["O", 0.6523, 0.4911, 0.6792], ["Er", 0.7123, 0.1477, 0.5464], ["Al", 0.5544, 0.8717, 0.5903], ["Al", 0.1537, 0.1297, 0.5172], ["O", 0.3042, 0.5114, 0.6627], ["Al", 0.5863, 0.5255, 0.8553], ["O", 0.6808, 0.6097, 0.9762], ["O", 0.9968, 0.6834, 0.6505], ["O", 0.0911, 0.9159, 0.8137], ["Al", 0.3468, 0.9607, 0.8039], ["O", 0.4759, 0.4385, 0.8843], ["O", 0.4865, 0.5377, 0.5018], ["Er", 0.1393, 0.8414, 0.6243], ["O", 0.9483, 0.6636, 0.8602], ["O", 0.883, 0.8703, 0.9949], ["Al", 0.3122, 0.5808, 0.6115], ["O", 0.01, 0.6985, 0.955], ["O", 0.8039, 0.6141, 0.7944], ["O", 0.5736, 0.813, 0.6438], ["O", 0.0927, 0.7427, 0.7336], ["O", 0.8056, 0.2745, 0.8104], ["Al", 0.0179, 0.6153, 0.5984], ["O", 0.8681, 0.0502, 0.5692], ["O", 0.712, 0.5161, 0.5471], ["O", 0.34, 0.2407, 0.892], ["O", 0.2407, 0.2386, 0.7218], ["O", 0.5334, 0.7598, 0.7739], ["O", 0.6748, 0.6999, 0.4744], ["Al", 0.1921, 0.2085, 0.9013], ["O", 0.2975, 0.4383, 0.5827], ["Al", 0.8029, 0.4906, 0.6928], ["O", 0.9046, 0.4164, 0.662], ["O", 0.5555, 0.2474, 0.9479], ["O", 0.3061, 0.9522, 0.7483], ["O", 0.4615, 0.4184, 0.7263], ["Al", 0.937, 0.9546, 0.8067], ["O", 0.8257, 0.8575, 0.8279], ["Al", 0.2855, 0.8915, 0.5344], ["O", 0.9717, 0.1058, 0.8218], ["Al", 0.5755, 0.6451, 0.6454], ["O", 0.2277, 0.9171, 0.9578], ["Al", 0.564, 0.1137, 0.7223], ["Al", 0.0454, 0.5359, 0.8496], ["O", 0.0306, 0.0333, 0.499], ["O", 0.3618, 0.3298, 0.8116], ["O", 0.4718, 0.3616, 0.6368], ["Al", 0.9867, 0.6543, 0.7053], ["O", 0.9081, 0.6807, 0.5637], ["O", 0.2759, 0.0412, 0.5234], ["Er", 0.9522, 0.882, 0.542], ["Er", 0.6358, 0.5976, 0.7568], ["Al", 0.3683, 0.5495, 0.7129], ["O", 0.9601, 0.4258, 0.8204], ["Er", 0.8079, 0.8142, 0.6556], ["Al", 0.6754, 0.6705, 0.9162], ["O", 0.7456, 0.0479, 0.8589], ["O", 0.3767, 0.3761, 0.9835], ["Er", 0.5121, 0.7418, 0.5089], ["O", 0.7172, 0.5123, 0.8969], ["Al", 0.9519, 0.2671, 0.8412], ["Al", 0.8058, 0.944, 0.8983], ["O", 0.9818, 0.2046, 0.6311], ["O", 0.1335, 0.2351, 0.5617], ["Al", 0.1467, 0.179, 0.6168]]}, "structure_after_r2scan": {"lattice_angstrom": [[11.229, 0.0, 0.0], [0.0, 11.229, 0.0], [0.0, 0.0, 31.401]], "sites_fractional": [["Ge", 0.9746, 0.987, 0.4454], ["Ge", 0.2581, 0.2762, 0.439], ["Ge", 0.0072, 0.5177, 0.4506], ["Ge", 0.2171, 0.7264, 0.4466], ["Ge", 0.5278, 0.0116, 0.4465], ["Ge", 0.7161, 0.2367, 0.4443], ["Ge", 0.4624, 0.4784, 0.4485], ["Ge", 0.7606, 0.7692, 0.446], ["Ge", 0.372, 0.1184, 0.4054], ["Ge", 0.3632, 0.6232, 0.4017], ["Ge", 0.8669, 0.1304, 0.402], ["Ge", 0.8705, 0.6239, 0.4037], ["Si", 0.123, 0.3919, 0.3999], ["Si", 0.1194, 0.8758, 0.4032], ["Si", 0.6122, 0.381, 0.4027], ["Si", 0.6349, 0.8844, 0.3991], ["Si", 0.2482, 0.9967, 0.3593], ["Si", 0.2474, 0.5021, 0.3552], ["Si", 0.7525, 0.0029, 0.3555], ["Si", 0.7463, 0.4986, 0.3593], ["Ge", 0.0026, 0.2552, 0.3586], ["Ge", 0.9982, 0.7488, 0.3582], ["Ge", 0.4957, 0.2473, 0.3585], ["Ge", 0.5019, 0.7524, 0.3593], ["Ge", 0.1264, 0.1236, 0.3129], ["Ge", 0.3736, 0.3764, 0.3129], ["Ge", 0.1264, 0.6236, 0.3129], ["Ge", 0.3736, 0.8764, 0.3129], ["Ge", 0.6264, 0.1236, 0.3129], ["Ge", 0.8736, 0.3764, 0.3129], ["Ge", 0.6264, 0.6236, 0.3129], ["Ge", 0.8736, 0.8764, 0.3129], ["Ge", 0.0014, 0.9986, 0.2672], ["Ge", 0.2486, 0.2514, 0.2672], ["Ge", 0.0014, 0.4986, 0.2672], ["Ge", 0.2486, 0.7514, 0.2672], ["Ge", 0.5014, 0.9986, 0.2672], ["Ge", 0.7486, 0.2514, 0.2672], ["Ge", 0.5014, 0.4986, 0.2672], ["Ge", 0.7486, 0.7514, 0.2672], ["Ge", 0.3736, 0.1236, 0.2225], ["Ge", 0.3736, 0.6236, 0.2225], ["Ge", 0.8736, 0.1236, 0.2225], ["Ge", 0.8736, 0.6236, 0.2225], ["Si", 0.1264, 0.3764, 0.2225], ["Si", 0.1264, 0.8764, 0.2225], ["Si", 0.6264, 0.3764, 0.2225], ["Si", 0.6264, 0.8764, 0.2225], ["Si", 0.2486, 0.9986, 0.1788], ["Si", 0.2486, 0.4986, 0.1788], ["Si", 0.7486, 0.9986, 0.1788], ["Si", 0.7486, 0.4986, 0.1788], ["Ge", 0.0014, 0.2514, 0.1788], ["Ge", 0.0014, 0.7514, 0.1788], ["Ge", 0.5014, 0.2514, 0.1788], ["Ge", 0.5014, 0.7514, 0.1788], ["Ge", 0.1264, 0.1236, 0.1341], ["Ge", 0.3736, 0.3764, 0.1341], ["Ge", 0.1264, 0.6236, 0.1341], ["Ge", 0.3736, 0.8764, 0.1341], ["Ge", 0.6264, 0.1236, 0.1341], ["Ge", 0.8736, 0.3764, 0.1341], ["Ge", 0.6264, 0.6236, 0.1341], ["Ge", 0.8736, 0.8764, 0.1341], ["Ge", 0.9967, 0.0041, 0.0873], ["Ge", 0.2586, 0.2384, 0.0877], ["Ge", 0.0066, 0.4934, 0.0899], ["Ge", 0.2559, 0.7477, 0.0874], ["Ge", 0.5031, 0.994, 0.0853], ["Ge", 0.7506, 0.2509, 0.0863], ["Ge", 0.4999, 0.501, 0.0883], ["Ge", 0.7508, 0.7485, 0.0889], ["Ge", 0.3742, 0.1088, 0.0362], ["Ge", 0.3835, 0.6252, 0.0387], ["Ge", 0.8737, 0.1315, 0.0362], ["Ge", 0.8744, 0.612, 0.0475], ["Si", 0.1423, 0.3772, 0.0479], ["Si", 0.1224, 0.87, 0.0477], ["Si", 0.6231, 0.3777, 0.0445], ["Si", 0.6352, 0.8731, 0.0411], ["Si", 0.2115, 0.9987, 0.9994], ["Si", 0.273, 0.4769, 0.0021], ["Si", 0.7762, 0.9726, 0.9971], ["Si", 0.746, 0.5009, 0.0032], ["Ge", 0.0463, 0.2454, 0.9974], ["Ge", 0.9824, 0.755, 0.0054], ["Ge", 0.4842, 0.2718, 0.9983], ["Ge", 0.5473, 0.72, 0.9935], ["Al", 0.7228, 0.6642, 0.5594], ["O", 0.1906, 0.431, 0.7488], ["Er", 0.5179, 0.4438, 0.5599], ["O", 0.6894, 0.6512, 0.6184], ["O", 0.0853, 0.249, 0.8538], ["Al", 0.1129, 0.928, 0.9135], ["O", 0.8195, 0.4182, 0.9706], ["O", 0.2545, 0.8308, 0.6728], ["Al", 0.7898, 0.4559, 0.7994], ["Al", 0.3043, 0.098, 0.7187], ["O", 0.2965, 0.2131, 0.621], ["Al", 0.1151, 0.4563, 0.9243], ["O", 0.0104, 0.5231, 0.7242], ["Al", 0.8269, 0.4252, 0.9148], ["Al", 0.9073, 0.3352, 0.6136], ["O", 0.5787, 0.2265, 0.6805], ["O", 0.8752, 0.8716, 0.4698], ["O", 0.7536, 0.2954, 0.4945], ["Al", 0.1376, 0.5816, 0.7554], ["O", 0.9913, 0.4635, 0.5847], ["O", 0.5819, 0.037, 0.5868], ["O", 0.8184, 0.2824, 0.8875], ["O", 0.9358, 0.4667, 0.4971], ["O", 0.8165, 0.3071, 0.5708], ["O", 0.3012, 0.781, 0.4903], ["Al", 0.941, 0.0384, 0.6188], ["Al", 0.1355, 0.7786, 0.8304], ["O", 0.1098, 0.038, 0.6158], ["O", 0.5602, 0.2661, 0.5661], ["Al", 0.1604, 0.8688, 0.716], ["O", 0.7793, 0.7806, 0.9042], ["O", 0.633, 0.1175, 0.4711], ["O", 0.1179, 0.7913, 0.8852], ["O", 0.9152, 0.1954, 0.7265], ["Er", 0.4823, 0.1702, 0.6208], ["O", 0.5374, 0.739, 0.9383], ["O", 0.6247, 0.6787, 0.8549], ["O", 0.8048, 0.6464, 0.7044], ["Al", 0.7865, 0.24, 0.7554], ["O", 0.2891, 0.8079, 0.8142], ["Al", 0.8152, 0.4097, 0.5268], ["O", 0.4795, 0.6509, 0.6852], ["O", 0.6269, 0.4736, 0.8021], ["O", 0.2576, 0.0911, 0.8139], ["O", 0.4391, 0.6183, 0.5934], ["O", 0.3982, 0.5677, 0.8239], ["O", 0.1517, 0.6586, 0.5925], ["Al", 0.9212, 0.0381, 0.7128], ["Al", 0.374, 0.6887, 0.7908], ["Al", 0.5334, 0.3748, 0.6831], ["O", 0.0993, 0.301, 0.9419], ["Er", 0.4412, 0.8529, 0.7001], ["O", 0.6599, 0.1513, 0.7576], ["Al", 0.7843, 0.7084, 0.839], ["O", 0.1107, 0.6276, 0.4706], ["Al", 0.311, 0.3283, 0.7515], ["O", 0.8003, 0.399, 0.7455], ["Al", 0.2988, 0.3705, 0.6326], ["Al", 0.4165, 0.1739, 0.8131], ["Er", 0.6561, 0.97, 0.7898], ["O", 0.2904, 0.6416, 0.7446], ["Al", 0.7013, 0.2009, 0.8576], ["O", 0.1785, 0.4805, 0.8717], ["O", 0.5791, 0.9591, 0.7273], ["O", 0.4692, 0.0161, 0.8108], ["O", 0.9502, 0.926, 0.9064], ["Al", 0.4684, 0.292, 0.8993], ["O", 0.1108, 0.6302, 0.8093], ["O", 0.8541, 0.9881, 0.6646], ["O", 0.3781, 0.8674, 0.5671], ["O", 0.8452, 0.9755, 0.7563], ["O", 0.9664, 0.8728, 0.6082], ["Al", 0.1083, 0.0887, 0.8345], ["O", 0.3695, 0.3604, 0.4669], ["Er", 0.0493, 0.3373, 0.7045], ["Al", 0.3238, 0.4321, 0.8511], ["O", 0.4949, 0.9205, 0.4889], ["Al", 0.951, 0.7611, 0.9048], ["O", 0.143, 0.2486, 0.4747], ["O", 0.1512, 0.0633, 0.8897], ["O", 0.5404, 0.2199, 0.8539], ["O", 0.4151, 0.0577, 0.6816], ["O", 0.1313, 0.1146, 0.9872], ["O", 0.4162, 0.1777, 0.7523], ["O", 0.7349, 0.0033, 0.9496], ["Al", 0.1262, 0.3888, 0.5753], ["O", 0.6179, 0.789, 0.5608], ["O", 0.973, 0.4803, 0.9037], ["O", 0.1948, 0.5273, 0.9633], ["O", 0.1352, 0.3486, 0.6355], ["O", 0.1316, 0.8702, 0.5444], ["O", 0.0692, 0.9898, 0.71], ["O", 0.641, 0.4796, 0.6932], ["Er", 0.7026, 0.1512, 0.546], ["Al", 0.5249, 0.8949, 0.5871], ["Al", 0.1375, 0.1413, 0.5138], ["O", 0.2804, 0.5248, 0.6556], ["Al", 0.5508, 0.5367, 0.8462], ["O", 0.6714, 0.6109, 0.9798], ["O", 0.9683, 0.6713, 0.648], ["O", 0.0713, 0.917, 0.8128], ["Al", 0.3284, 0.956, 0.7996], ["O", 0.4674, 0.4408, 0.8808], ["O", 0.4841, 0.5427, 0.4998], ["Er", 0.1597, 0.8562, 0.6127], ["O", 0.9317, 0.6687, 0.859], ["O", 0.8823, 0.8768, 0.9969], ["Al", 0.2858, 0.5881, 0.6031], ["O", 0.9973, 0.7045, 0.9534], ["O", 0.7914, 0.6175, 0.7924], ["O", 0.5327, 0.8339, 0.639], ["O", 0.0769, 0.7388, 0.7301], ["O", 0.7833, 0.2691, 0.8119], ["Al", 0.9963, 0.6212, 0.5953], ["O", 0.8544, 0.0409, 0.5699], ["O", 0.702, 0.5113, 0.5458], ["O", 0.3133, 0.2774, 0.8905], ["O", 0.2177, 0.2269, 0.7171], ["O", 0.5033, 0.7449, 0.7659], ["O", 0.6879, 0.7087, 0.4906], ["Al", 0.1714, 0.2186, 0.8998], ["O", 0.2735, 0.4439, 0.5779], ["Al", 0.7955, 0.4808, 0.6963], ["O", 0.8846, 0.4048, 0.6619], ["O", 0.5344, 0.2466, 0.9459], ["O", 0.2881, 0.9494, 0.7437], ["O", 0.4148, 0.4173, 0.7188], ["Al", 0.9185, 0.9562, 0.8048], ["O", 0.8043, 0.8584, 0.8231], ["Al", 0.2755, 0.9073, 0.5256], ["O", 0.9528, 0.1057, 0.8223], ["Al", 0.5396, 0.6766, 0.6329], ["O", 0.2124, 0.921, 0.9564], ["Al", 0.5457, 0.1142, 0.7192], ["Al", 0.0261, 0.537, 0.8499], ["O", 0.0144, 0.0452, 0.4967], ["O", 0.3466, 0.3241, 0.8078], ["O", 0.4596, 0.3812, 0.6329], ["Al", 0.9653, 0.6566, 0.7033], ["O", 0.8776, 0.6977, 0.5668], ["O", 0.2642, 0.0566, 0.5149], ["Er", 0.9462, 0.8918, 0.5387], ["Er", 0.636, 0.6136, 0.7494], ["Al", 0.358, 0.561, 0.7022], ["O", 0.9351, 0.4269, 0.8231], ["Er", 0.817, 0.7951, 0.64], ["Al", 0.6623, 0.6693, 0.9134], ["O", 0.7267, 0.0476, 0.8614], ["O", 0.3684, 0.3788, 0.9854], ["Er", 0.4924, 0.7416, 0.51], ["O", 0.714, 0.5216, 0.8985], ["Al", 0.9298, 0.2676, 0.8419], ["Al", 0.7891, 0.9482, 0.9011], ["O", 0.9711, 0.1988, 0.6311], ["O", 0.1141, 0.2396, 0.5599], ["Al", 0.137, 0.1878, 0.6153]]}, "definitions": "The barrier for holes is the channel's valence edge less the insulator's, and that for electrons is the insulator's conduction edge less the channel's. By our own rule, the glass's valence edge passes over one filled level for every 20 anions, which in oxides usually puts it 0.2 to 0.7 eV under the highest, and with nitrogen can put it further. Its conduction edge passes over up to as many empty levels that are spread over fewer than ten atoms.", "run_times": ["r²SCAN and HSE06 on the channel's crystal in our DFT code (8 atoms): 227 s on 16 vCPUs (AMD EPYC).", "melt, quench and vibrations of the glass with PET-MAD, 6 runs (115 atoms): 2,138 to 3,420 s each on 4 vCPUs (AMD EPYC).", "r²SCAN relaxation of the glass in our DFT code, 6 runs (115 atoms): 118 to 234 s each on 16 vCPUs (AMD EPYC, Intel Xeon).", "levels of the glass in our DFT code, once with HSE06 and twice with dielectric-dependent PBE0, 6 runs (115 atoms): 159 to 412 s each on 16 vCPUs (AMD EPYC, Intel Xeon).", "melt and quench of the insulator on the channel with PET-MAD, 10 runs (244 atoms): 983 to 1,603 s each on 16 vCPUs (AMD EPYC, Intel Xeon).", "r²SCAN relaxation of the stack in our DFT code, 10 runs (244 atoms): 220 to 540 s each on 16 vCPUs (AMD EPYC, Intel Xeon)."]}